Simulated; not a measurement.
{"series": "The ions of TiFX, in the gas", "what_changes": "the ligand X", "about": "These values are gathered from the members' own records, and the series may have further members that aren't given here. A pair of members is compared in the methods that have both. The methods disagree on it if two put it in opposite orders, each by more than any stated margin, and it's otherwise too close to tell if one is within that margin. Signs are counted likewise. A percentage is null where the mean size is within the margin. Agreement between methods doesn't show that they're right.", "quantities": [{"quantity": "the vertical ionisation energy, in eV", "methods_and_checks": ["Single points in PySCF, in a triple-zeta basis with diffuse functions (quadruple zeta for CCSD(T)), on ωB97X-D3(BJ) structures, with a shared spin–orbit shift and, unless the value is vertical, zero-point energy. A member may never have been made. The check that follows covers only the members that are marked as within it. On 24 measured vertical ionisation energies of transition metals' compounds (d⁰ and d¹⁰ halides and oxides, metallocenes and two carbonyls), ωB97M-V is off by a mean of 0.22 eV (2.3%), which passes the limit of 5% that was set beforehand, as do its trends."], "members": [{"member": "TiCpF (X = Cp)", "ωB97M-V": 6.55, "PBE0-D3(BJ)": 6.56, "r²SCAN-D4": 6.55, "B2GP-PLYP-D3(BJ)": 6.54, "CCSD(T)": 6.61}, {"member": "TiHF (X = H)", "ωB97M-V": 7.84, "PBE0-D3(BJ)": 7.9, "r²SCAN-D4": 7.88, "B2GP-PLYP-D3(BJ)": 7.88, "CCSD(T)": 7.85}, {"member": "TiMeF (X = Me)", "ωB97M-V": 7.39, "PBE0-D3(BJ)": 7.43, "r²SCAN-D4": 7.41, "B2GP-PLYP-D3(BJ)": 7.44, "CCSD(T)": 7.45}, {"member": "TiF2 (X = F)", "note": "It's within the check.", "ωB97M-V": 8.05, "PBE0-D3(BJ)": 8.13, "r²SCAN-D4": 8.08, "B2GP-PLYP-D3(BJ)": 8.08, "CCSD(T)": 8.08}, {"member": "TiFCl (X = Cl)", "note": "It's within the check.", "ωB97M-V": 8.2, "PBE0-D3(BJ)": 8.21, "r²SCAN-D4": 8.12, "B2GP-PLYP-D3(BJ)": 8.19, "CCSD(T)": 8.2}, {"member": "TiF(NH2) (X = NH2, amido)", "ωB97M-V": 7.16, "PBE0-D3(BJ)": 7.21, "r²SCAN-D4": 7.19, "B2GP-PLYP-D3(BJ)": 7.18, "CCSD(T)": 7.2}, {"member": "TiF(NMe2) (X = NMe2, dimethylamido)", "ωB97M-V": 6.64, "PBE0-D3(BJ)": 6.67, "r²SCAN-D4": 6.67, "B2GP-PLYP-D3(BJ)": 6.67, "CCSD(T)": 6.67}, {"member": "TiF(OH) (X = OH, hydroxo)", "ωB97M-V": 7.44, "PBE0-D3(BJ)": 7.51, "r²SCAN-D4": 7.48, "B2GP-PLYP-D3(BJ)": 7.47, "CCSD(T)": 7.49}], "agreement": {"margin": 0.05, "all methods": {"on_each_member's_sign": {"agree": 8, "disagree": 0}, "on_each_pair's_order": {"agree": 26, "disagree": 0, "too_close_to_tell": 2}}, "PBE0-D3(BJ) against ωB97M-V": {"on_each_member's_sign": {"agree": 8, "disagree": 0}, "on_each_pair's_order": {"agree": 27, "disagree": 0, "too_close_to_tell": 1}, "mean_difference": 0.0438, "mean_absolute_difference_as_percent_of_the_mean_size": 0.6, "mean_absolute_difference_in_changes_between_members_as_percent_of_their_mean_size": 4.3}, "r²SCAN-D4 against ωB97M-V": {"on_each_member's_sign": {"agree": 8, "disagree": 0}, "on_each_pair's_order": {"agree": 26, "disagree": 0, "too_close_to_tell": 2}, "mean_difference": 0.0138, "mean_absolute_difference_as_percent_of_the_mean_size": 0.5, "mean_absolute_difference_in_changes_between_members_as_percent_of_their_mean_size": 5.2}, "B2GP-PLYP-D3(BJ) against ωB97M-V": {"on_each_member's_sign": {"agree": 8, "disagree": 0}, "on_each_pair's_order": {"agree": 27, "disagree": 0, "too_close_to_tell": 1}, "mean_difference": 0.0225, "mean_absolute_difference_as_percent_of_the_mean_size": 0.4, "mean_absolute_difference_in_changes_between_members_as_percent_of_their_mean_size": 3.4}, "CCSD(T) against ωB97M-V": {"on_each_member's_sign": {"agree": 8, "disagree": 0}, "on_each_pair's_order": {"agree": 27, "disagree": 0, "too_close_to_tell": 1}, "mean_difference": 0.035, "mean_absolute_difference_as_percent_of_the_mean_size": 0.5, "mean_absolute_difference_in_changes_between_members_as_percent_of_their_mean_size": 3.6}}}, {"quantity": "the adiabatic ionisation energy, in eV", "methods_and_checks": ["Single points in PySCF, in a triple-zeta basis with diffuse functions (quadruple zeta for CCSD(T)), on ωB97X-D3(BJ) structures, with a shared spin–orbit shift and, unless the value is vertical, zero-point energy. A member may never have been made. Each ion has the lowest form that any start reached. Other isomers weren't searched for, and may lie lower. The check that follows covers only the members that are marked as within it. On 23 measured adiabatic ionisation energies of transition metals' compounds (small oxides, carbonyls, Cp compounds and three monofluorides), ωB97M-V is off by a mean of 0.22 eV (2.9%), which passes the limit of 5% that was set beforehand, as do its trends."], "members": [{"member": "TiCpF (X = Cp)", "ωB97M-V": 6.42, "PBE0-D3(BJ)": 6.41, "r²SCAN-D4": 6.42, "B2GP-PLYP-D3(BJ)": 6.42, "CCSD(T)": 6.46}, {"member": "TiHF (X = H)", "ωB97M-V": 7.61, "PBE0-D3(BJ)": 7.65, "r²SCAN-D4": 7.64, "B2GP-PLYP-D3(BJ)": 7.65, "CCSD(T)": 7.61}, {"member": "TiMeF (X = Me)", "ωB97M-V": 7.19, "PBE0-D3(BJ)": 7.21, "r²SCAN-D4": 7.21, "B2GP-PLYP-D3(BJ)": 7.24, "CCSD(T)": 7.25}, {"member": "TiF2 (X = F)", "ωB97M-V": 7.85, "PBE0-D3(BJ)": 7.89, "r²SCAN-D4": 7.87, "B2GP-PLYP-D3(BJ)": 7.89, "CCSD(T)": 7.88}, {"member": "TiFCl (X = Cl)", "note": "In PBE0-D3(BJ) and r²SCAN-D4, TiFCl⁺ slid away from the electronic state that it started in.", "ωB97M-V": 7.97, "PBE0-D3(BJ)": 7.95, "r²SCAN-D4": 7.88, "B2GP-PLYP-D3(BJ)": 7.98, "CCSD(T)": 7.97}, {"member": "TiF(NH2) (X = NH2, amido)", "ωB97M-V": 6.99, "PBE0-D3(BJ)": 7.01, "r²SCAN-D4": 7.01, "B2GP-PLYP-D3(BJ)": 7.02, "CCSD(T)": 7.04}, {"member": "TiF(NMe2) (X = NMe2, dimethylamido)", "ωB97M-V": 6.5, "PBE0-D3(BJ)": 6.52, "r²SCAN-D4": 6.55, "B2GP-PLYP-D3(BJ)": 6.48, "CCSD(T)": 6.53}, {"member": "TiF(OH) (X = OH, hydroxo)", "ωB97M-V": 7.25, "PBE0-D3(BJ)": 7.3, "r²SCAN-D4": 7.3, "B2GP-PLYP-D3(BJ)": 7.3, "CCSD(T)": 7.31}], "agreement": {"margin": 0.05, "all methods": {"on_each_member's_sign": {"agree": 8, "disagree": 0}, "on_each_pair's_order": {"agree": 27, "disagree": 0, "too_close_to_tell": 1}}, "PBE0-D3(BJ) against ωB97M-V": {"on_each_member's_sign": {"agree": 8, "disagree": 0}, "on_each_pair's_order": {"agree": 28, "disagree": 0}, "mean_difference": 0.02, "mean_absolute_difference_as_percent_of_the_mean_size": 0.4, "mean_absolute_difference_in_changes_between_members_as_percent_of_their_mean_size": 4.1}, "r²SCAN-D4 against ωB97M-V": {"on_each_member's_sign": {"agree": 8, "disagree": 0}, "on_each_pair's_order": {"agree": 27, "disagree": 0, "too_close_to_tell": 1}, "mean_difference": 0.0125, "mean_absolute_difference_as_percent_of_the_mean_size": 0.5, "mean_absolute_difference_in_changes_between_members_as_percent_of_their_mean_size": 6.5}, "B2GP-PLYP-D3(BJ) against ωB97M-V": {"on_each_member's_sign": {"agree": 8, "disagree": 0}, "on_each_pair's_order": {"agree": 28, "disagree": 0}, "mean_difference": 0.025, "mean_absolute_difference_as_percent_of_the_mean_size": 0.4, "mean_absolute_difference_in_changes_between_members_as_percent_of_their_mean_size": 4.3}, "CCSD(T) against ωB97M-V": {"on_each_member's_sign": {"agree": 8, "disagree": 0}, "on_each_pair's_order": {"agree": 28, "disagree": 0}, "mean_difference": 0.0337, "mean_absolute_difference_as_percent_of_the_mean_size": 0.5, "mean_absolute_difference_in_changes_between_members_as_percent_of_their_mean_size": 4.0}}}, {"quantity": "the adiabatic electron affinity, in eV", "methods_and_checks": ["Single points in PySCF, in a triple-zeta basis with diffuse functions (quadruple zeta for CCSD(T)), on ωB97X-D3(BJ) structures, with a shared spin–orbit shift and, unless the value is vertical, zero-point energy. A member may never have been made. Each ion has the lowest form that any start reached. Other isomers weren't searched for, and may lie lower. The check that follows covers only the members that are marked as within it. On 36 measured adiabatic electron affinities of transition metals' compounds (mostly oxides and carbonyls, with only two halides), ωB97M-V is off by a mean of 0.20 eV (9.8%), which passes the limit of 12% that was set beforehand, as do its trends."], "members": [{"member": "TiCpF (X = Cp)", "note": "The doublet of TiCpF⁻ lies too close to its quartet to be sure of its spin.", "ωB97M-V": 0.28, "PBE0-D3(BJ)": 0.49, "r²SCAN-D4": 0.56, "B2GP-PLYP-D3(BJ)": 0.3, "CCSD(T)": 0.39}, {"member": "TiHF (X = H)", "note": "The quartet of TiHF⁻ lies too close to its doublet to be sure of its spin. In ωB97M-V, TiHF⁻ is a mixture of spins (⟨S²⟩ is 1.05, against 0.75 for a pure doublet), and no energy is corrected for that.", "ωB97M-V": 0.67, "PBE0-D3(BJ)": 0.65, "r²SCAN-D4": 0.65, "B2GP-PLYP-D3(BJ)": 0.56, "CCSD(T)": 0.75}, {"member": "TiMeF (X = Me)", "note": "In the reference determinant of CCSD(T), TiMeF⁻ is a mixture of spins (⟨S²⟩ is 1.22, against 0.75 for a pure doublet), which makes CCSD(T) and B2GP-PLYP-D3(BJ) less sure.", "ωB97M-V": 0.73, "PBE0-D3(BJ)": 0.63, "r²SCAN-D4": 0.62, "B2GP-PLYP-D3(BJ)": 0.58, "CCSD(T)": 0.82}, {"member": "TiF2 (X = F)", "ωB97M-V": 1.07, "PBE0-D3(BJ)": 0.84, "r²SCAN-D4": 0.83, "B2GP-PLYP-D3(BJ)": 0.99, "CCSD(T)": 1.1}, {"member": "TiFCl (X = Cl)", "note": "The methods disagree on the spin of TiFCl⁻: the quartet is lower in PBE0-D3(BJ) and r²SCAN-D4, by up to 0.04 eV. The relaxed TiFCl⁻ is taken as the doublet in every method. In the reference determinant of B2GP-PLYP-D3(BJ), TiFCl⁻ is a mixture of spins (⟨S²⟩ is 0.93, against 0.75 for a pure doublet), which makes B2GP-PLYP-D3(BJ) less sure.", "ωB97M-V": 1.23, "PBE0-D3(BJ)": 1.01, "r²SCAN-D4": 1.01, "B2GP-PLYP-D3(BJ)": 1.08, "CCSD(T)": 1.23}, {"member": "TiF(NH2) (X = NH2, amido)", "note": "In the reference determinant of CCSD(T), TiF(NH2)⁻ is a mixture of spins (⟨S²⟩ is 0.97, against 0.75 for a pure doublet), which makes CCSD(T) and B2GP-PLYP-D3(BJ) less sure.", "ωB97M-V": 0.7, "PBE0-D3(BJ)": 0.55, "r²SCAN-D4": 0.5, "B2GP-PLYP-D3(BJ)": 0.55, "CCSD(T)": 0.79}, {"member": "TiF(NMe2) (X = NMe2, dimethylamido)", "note": "In the reference determinant of CCSD(T), TiF(NMe2)⁻ is a mixture of spins (⟨S²⟩ is 0.99, against 0.75 for a pure doublet), which makes CCSD(T) and B2GP-PLYP-D3(BJ) less sure.", "ωB97M-V": 0.65, "PBE0-D3(BJ)": 0.47, "r²SCAN-D4": 0.42, "B2GP-PLYP-D3(BJ)": 0.45, "CCSD(T)": 0.71}, {"member": "TiF(OH) (X = OH, hydroxo)", "note": "In the reference determinant of B2GP-PLYP-D3(BJ), TiF(OH)⁻ is a mixture of spins (⟨S²⟩ is 1.01, against 0.75 for a pure doublet), which makes B2GP-PLYP-D3(BJ) less sure.", "ωB97M-V": 0.77, "PBE0-D3(BJ)": 0.56, "r²SCAN-D4": 0.53, "B2GP-PLYP-D3(BJ)": 0.63, "CCSD(T)": 0.79}], "agreement": {"margin": 0.05, "all methods": {"on_each_member's_sign": {"agree": 8, "disagree": 0}, "on_each_pair's_order": {"agree": 17, "disagree": 3, "too_close_to_tell": 8}}, "PBE0-D3(BJ) against ωB97M-V": {"on_each_member's_sign": {"agree": 8, "disagree": 0}, "on_each_pair's_order": {"agree": 19, "disagree": 1, "too_close_to_tell": 8}, "mean_difference": -0.113, "mean_absolute_difference_as_percent_of_the_mean_size": 21.6, "mean_absolute_difference_in_changes_between_members_as_percent_of_their_mean_size": 48.9}, "r²SCAN-D4 against ωB97M-V": {"on_each_member's_sign": {"agree": 8, "disagree": 0}, "on_each_pair's_order": {"agree": 17, "disagree": 3, "too_close_to_tell": 8}, "mean_difference": -0.122, "mean_absolute_difference_as_percent_of_the_mean_size": 25.2, "mean_absolute_difference_in_changes_between_members_as_percent_of_their_mean_size": 56.4}, "B2GP-PLYP-D3(BJ) against ωB97M-V": {"on_each_member's_sign": {"agree": 8, "disagree": 0}, "on_each_pair's_order": {"agree": 22, "disagree": 0, "too_close_to_tell": 6}, "mean_difference": -0.12, "mean_absolute_difference_as_percent_of_the_mean_size": 16.4, "mean_absolute_difference_in_changes_between_members_as_percent_of_their_mean_size": 22.2}, "CCSD(T) against ωB97M-V": {"on_each_member's_sign": {"agree": 8, "disagree": 0}, "on_each_pair's_order": {"agree": 21, "disagree": 0, "too_close_to_tell": 7}, "mean_difference": 0.06, "mean_absolute_difference_as_percent_of_the_mean_size": 7.9, "mean_absolute_difference_in_changes_between_members_as_percent_of_their_mean_size": 14.5}}}, {"quantity": "the peak of the total cross section for ionisation by electrons, in Å²", "methods_and_checks": ["The binary-encounter-Bethe (BEB) model, on PySCF's Hartree–Fock orbitals with its threshold moved to DFT's ionisation energy, or on G₀W₀'s levels from ωB97X-D3(BJ). Both have core potentials beyond Ne. On 1 measured peak cross section of a transition metal's compound, BEB on Hartree–Fock's levels is off by 0.30 Å² (2.0%), but that is too few to judge."], "members": [{"member": "TiCpF (X = Cp)", "BEB on Hartree–Fock's levels": 14.7, "BEB on G₀W₀'s levels": 16.8}, {"member": "TiHF (X = H)", "BEB on Hartree–Fock's levels": 5.14, "BEB on G₀W₀'s levels": 5.96}, {"member": "TiMeF (X = Me)", "BEB on Hartree–Fock's levels": 7.77, "BEB on G₀W₀'s levels": 8.93}, {"member": "TiF2 (X = F)", "BEB on Hartree–Fock's levels": 5.23, "BEB on G₀W₀'s levels": 6.34}, {"member": "TiFCl (X = Cl)", "BEB on Hartree–Fock's levels": 7.45, "BEB on G₀W₀'s levels": 8.55}, {"member": "TiF(NH2) (X = NH2, amido)", "BEB on Hartree–Fock's levels": 7.14, "BEB on G₀W₀'s levels": 8.38}, {"member": "TiF(NMe2) (X = NMe2, dimethylamido)", "BEB on Hartree–Fock's levels": 12.1, "BEB on G₀W₀'s levels": 14.0}, {"member": "TiF(OH) (X = OH, hydroxo)", "BEB on Hartree–Fock's levels": 6.23, "BEB on G₀W₀'s levels": 7.44}], "agreement": {"BEB on G₀W₀'s levels against BEB on Hartree–Fock's levels": {"on_each_member's_sign": {"agree": 8, "disagree": 0}, "on_each_pair's_order": {"agree": 28, "disagree": 0}, "mean_difference": 1.33, "mean_absolute_difference_as_percent_of_the_mean_size": 16.2, "mean_absolute_difference_in_changes_between_members_as_percent_of_their_mean_size": 12.6}}}, {"quantity": "the mean static electronic polarisability, in Å³", "methods_and_checks": ["ωB97M-V without its VV10 term, in PySCF, with all electrons in x2c-TZVPPall and diffuse functions. The polarisability is the electronic part alone, from the dipole in small static fields. The check that follows covers only the members that are marked as within it. On 16 measured polarisabilities (of hydrides, halides, three metallocenes and OsO4), ωB97M-V is off by a mean of 0.31 Å³ (3.6%), which passes the limit of 6% that was set beforehand, as do its trends."], "members": [{"member": "TiCpF (X = Cp)", "ωB97M-V": 12.9}, {"member": "TiHF (X = H)", "ωB97M-V": 8.53}, {"member": "TiMeF (X = Me)", "ωB97M-V": 10.2}, {"member": "TiF2 (X = F)", "ωB97M-V": 7.92}, {"member": "TiFCl (X = Cl)", "ωB97M-V": 8.91}, {"member": "TiF(NH2) (X = NH2, amido)", "ωB97M-V": 9.74}, {"member": "TiF(NMe2) (X = NMe2, dimethylamido)", "ωB97M-V": 13.4}, {"member": "TiF(OH) (X = OH, hydroxo)", "ωB97M-V": 8.52}]}]}